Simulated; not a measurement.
{"formula": "Na2WMoO6", "space_group": "P2_1/c", "property": "Bader charges", "method": {"name": "r²SCAN+U (U = 3 eV on W and 2.7 eV on Mo), with Bader's analysis of the density", "program": "our DFT code", "known_error": "In our tests on over 100 crystals, our DFT code's and VASP's mean charges of an element differed by 0.01 e in the median, and by about 0.3 e at most, in perchlorates, where our DFT code's match a calculation with all the electrons."}, "notes": ["A Bader charge is not an oxidation state: in a salt it's usually smaller, and in an alloy it also counts how the atoms share the space.", "Our own script averages the atoms' charges, and gives any maximum of the density on a bond between two like atoms of a non-metal or metalloid to those atoms.", "The values leave out spin–orbit coupling.", "The remaining notes are on the crystal's structure and ground state.", "The gap in r²SCAN+U may be too narrow, but a U on Mo or W can also open a gap in a crystal that is really a metal.", "r²SCAN+U can choose the wrong magnetic order, or give one to a crystal that really has none."], "values": {"mean_charges_e": {"Na": 0.89, "W": 3.18, "Mo": 2.45, "O": -1.24}, "mean_basin_volumes_Å3": {"Na": 8.0, "W": 8.6, "Mo": 10.3, "O": 13.3}}, "structure": {"cell": {"a": 5.427, "b": 5.502, "c": 9.403, "beta": 125.31}, "sites": [["Na", "4e", 0.2557, 0.026, 0.7498], ["W", "2a", 0, 0, 0], ["Mo", "2d", 0.5, 0, 0.5], ["O", "4e", 0.1786, 0.0113, 0.2459], ["O", "4e", 0.2447, 0.7192, 0.0345], ["O", "4e", 0.3094, 0.2053, 0.0352]], "relaxed_in": "r²SCAN+U (U = 3 eV on W and 2.7 eV on Mo)", "starting_structure": "a calculated one from the Open Quantum Materials Database"}, "ground_state": {"method": "r²SCAN+U", "program": "our DFT code", "energy_above_hull_meV_per_atom": 28, "magnetic_order": "antiferromagnetic"}, "run_times": {"this_property": ["Our DFT code, r²SCAN+U single point with Bader charges (40 atoms, 90 k-points, spin-polarised): 63 s on 16 vCPUs (AMD EPYC)."]}}